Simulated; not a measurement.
{"material": "amorphous SiO₂/largely crystalline HfO₂ with an oxide layer of 50% Dy and 50% Mg", "family": "dipole layers between amorphous silica and largely crystalline hafnia", "design": {"dopant": "Mg", "codopant": "Dy", "share": 50}, "added_cations_1e14_per_cm2": {"Dy": 3.63, "Mg": 3.63}, "method": "Learned potentials made this structure. NEP89 quenched the two films, and PET-MAD relaxed them, and then, with every mass set to 25 u, melted the middle of the stack at 5000 K, held it at 3200 K for 4.5 ps, cooled it to 1400 K in 9 ps and then to 100 K, and relaxed it. r²SCAN in our DFT code at 500 eV (PAW, Γ point, dipole correction) then relaxed it for up to 12 steps, towards 0.12 eV/Å. Atoms tagged 0 stayed where the potentials put them, and those tagged 2 moved as one body. The undoped stacks' and crystalline oxides' values were calculated beforehand in our DFT code, with the same PAW files. A threshold shift is the vacuum step of a blank, which is the same stack with a layer of HfO₂, less this stack's. The learned potential is poor for open 4f shells, so it melted Y in place of Dy, and only the DFT relaxation tells the two apart. There Dy is trivalent, with its 4f electrons held in the core, so their levels are left out of the gap.", "check_against_measurements": "This method missed its check: for six elements, differences between mean shifts were 0.32 V off, where 0.25 was allowed and predicting no change gives 0.44. That supports a large change's direction, and not its size. The other quantities are unchecked. Measured with Dy alone, in other stacks: about −0.25 V from a 1 nm cap, of which an unknown share reached the interface (Van Elshocht et al., Journal of Vacuum Science and Technology B 27, 209, 2009).", "limits": "There is no silicon channel, gate metal or fixed charge, and the layer was put at the interface by hand. The potentials have no explicit long-range electrostatics. PET-MAD's energies favour large dipoles more than r²SCAN's do, so it probably exaggerates differences between layers. The slab's free faces can set its gap. The melt's height is fixed by an assumed volume for each oxide, which the added thickness mostly repeats.", "note": "This is one small glass. Its step scatters from glass to glass by 0.6 to 1.2 V, depending on the layer, so only the mean of many is a prediction. A state's shares are as our DFT code divides it among the atoms, and another division would give other shares.", "caution": "Some of these results are doubtful; see the notes after them.", "zero_of_the_shifts": "The blank only adds HfO₂ to HfO₂, which should shift nothing, yet its vacuum step lies 0.26 ± 0.05 V from that of the stack with no layer, for an unknown cause. So the zero of these shifts is unsure by about that much, and those from the blank were mostly more negative than the measured ones.", "threshold_shift_of_all_cells_V": {"mean": -0.388, "standard_error": 0.078, "cells": 128, "mean_from_the_stack_with_no_layer": -0.124}, "r2SCAN": {"vacuum_step_hafnia_less_silica_eV": -0.21, "slab_gap_eV": 3.931, "highest_filled_state_shares": {"Si": 0.01, "O": 0.94, "Hf": 0.0, "Dy": 0.02, "Mg": 0.02}, "lowest_empty_state_shares": {"Si": 0.25, "O": 0.68, "Hf": 0.01, "Dy": 0.04, "Mg": 0.03}, "threshold_shift_V": -1.39, "largest_force_left_eV_per_angstrom": 0.044, "dopants": {"Dy": {"effective_coordination_number": 5.0, "oxygen_bond_angstrom": 2.274, "share_of_its_oxygens_on_Si": 0.56, "share_of_its_oxygens_on_Hf": 0.56}, "Mg": {"effective_coordination_number": 3.95, "oxygen_bond_angstrom": 1.997, "share_of_its_oxygens_on_Si": 0.62, "share_of_its_oxygens_on_Hf": 0.31}}, "Si_O_Si_bridges": 39, "oxygens_on_one_Si": 17, "O_O_bonds": 0}, "structure_from_the_learned_potentials": {"cell_angstrom": [10.5, 10.5, 29.0], "elements": "Si Si Si Si O Si O O O O O O O O Si O Si O O O O Si Si O Si O Si Si O Si O Si O O Si O O Si Si O Si O O O Si O Si O O O O O O O O Si O O O Si O O O O O O Si O O O Si O O O O Hf Hf Hf O O Hf O Hf O Hf O O Hf O O Hf Hf O O Hf Hf O O Hf Hf O O O O Hf O O Hf O Hf O O Hf O O O O O O O Hf O O O O Hf Hf O O O O O Hf Hf O O O O O O O O Hf Hf O Dy Mg O Mg O Mg O O Dy Dy O Dy O O O Mg O", "tags": "101101010100101010011001100100000010100100011100110111110010110101011110122222222111122111122121111111221112212121212212111211212211122212122222111111111111111111", "positions_angstrom": [[4.382, 1.187, 11.284], [0.029, 0.477, 6.428], [2.758, 0.019, 16.16], [1.454, 1.09, 10.13], [0.359, 4.674, 5.788], [9.96, 3.444, 11.069], [9.82, 3.483, 7.81], [9.202, 9.279, 14.824], [0.684, 6.24, 7.998], [7.449, 7.293, 11.003], [0.181, 1.954, 5.776], [3.672, 9.9, 8.08], [10.023, 7.515, 10.278], [10.15, 7.222, 5.799], [4.314, 3.928, 9.719], [7.643, 7.976, 5.877], [10.256, 6.213, 9.371], [6.54, 6.491, 7.675], [8.519, 3.264, 5.508], [4.924, 0.056, 10.234], [3.164, 8.626, 10.497], [5.299, 6.483, 8.687], [2.772, 0.63, 7.478], [4.012, 9.438, 16.261], [8.646, 8.299, 10.909], [7.267, 3.893, 7.73], [9.726, 9.904, 8.948], [1.898, 5.074, 11.37], [4.418, 3.445, 8.179], [9.18, 8.419, 6.304], [9.658, 9.838, 5.628], [4.358, 3.107, 6.608], [4.987, 6.878, 5.596], [2.139, 1.494, 8.706], [8.261, 9.66, 13.545], [1.559, 10.446, 6.636], [5.027, 1.066, 12.72], [0.732, 6.16, 6.368], [6.57, 6.749, 6.087], [5.256, 8.007, 9.249], [3.713, 6.039, 6.259], [9.44, 8.628, 7.923], [3.912, 6.239, 7.863], [4.718, 2.683, 10.652], [4.248, 9.269, 9.502], [0.568, 1.399, 14.136], [8.556, 4.02, 8.685], [9.779, 0.637, 7.872], [6.444, 6.209, 15.486], [2.382, 3.1, 17.81], [2.232, 6.563, 5.866], [0.476, 2.269, 10.651], [5.348, 5.293, 9.85], [6.071, 4.711, 12.966], [8.611, 3.314, 10.138], [3.031, 7.883, 11.977], [7.074, 5.351, 5.437], [8.817, 5.601, 9.008], [9.062, 9.05, 12.279], [9.993, 3.36, 6.199], [0.326, 4.927, 10.513], [6.876, 8.823, 13.836], [3.708, 4.437, 5.911], [0.584, 10.229, 9.857], [3.584, 1.677, 6.52], [1.855, 4.196, 12.668], [7.146, 3.866, 6.105], [2.887, 4.511, 10.193], [2.654, 0.995, 11.29], [8.495, 9.651, 9.943], [9.523, 5.069, 15.858], [5.812, 2.971, 5.875], [0.706, 2.764, 19.7], [0.698, 6.659, 23.51], [7.701, 6.659, 23.503], [4.2, 0.04, 22.033], [5.95, 2.705, 23.133], [7.7, 0.042, 22.034], [5.95, 4.175, 21.741], [9.452, 6.704, 21.548], [9.449, 2.704, 23.14], [9.434, 10.255, 17.974], [4.3, 9.58, 18.276], [6.977, 2.868, 18.18], [7.783, 7.733, 15.537], [5.951, 6.703, 21.548], [9.451, 4.175, 21.749], [3.888, 4.497, 18.038], [9.961, 2.312, 17.556], [2.7, 8.526, 18.744], [7.552, 9.404, 18.268], [7.701, 5.29, 22.03], [7.696, 3.852, 23.561], [9.472, 5.243, 17.536], [0.7, 5.292, 22.036], [6.586, 3.936, 16.548], [4.291, 2.934, 19.404], [7.756, 8.005, 19.814], [0.606, 3.996, 18.049], [2.514, 1.754, 19.4], [3.24, 0.837, 14.879], [8.303, 4.025, 15.396], [2.447, 1.456, 21.551], [2.449, 9.428, 21.749], [9.69, 1.326, 19.306], [0.859, 0.25, 19.786], [4.365, 7.03, 12.483], [0.698, 0.042, 22.036], [5.952, 1.452, 21.55], [6.115, 6.558, 19.486], [2.446, 6.706, 21.552], [2.906, 0.635, 17.707], [4.2, 5.291, 22.032], [4.09, 5.813, 19.823], [4.202, 6.657, 23.506], [7.002, 9.488, 16.324], [9.449, 9.427, 21.744], [4.201, 3.85, 23.559], [4.15, 0.345, 19.951], [5.951, 9.424, 21.744], [5.981, 1.734, 19.43], [7.761, 0.532, 19.862], [5.834, 5.239, 18.023], [0.699, 1.41, 23.511], [7.738, 5.405, 19.943], [9.219, 6.679, 19.198], [2.45, 2.704, 23.136], [0.416, 4.248, 15.708], [7.698, 9.101, 23.561], [0.697, 9.102, 23.562], [0.331, 7.838, 19.158], [0.522, 5.385, 19.814], [2.068, 6.806, 19.458], [2.449, 7.954, 23.137], [4.201, 9.099, 23.56], [0.7, 3.852, 23.563], [9.525, 3.522, 12.588], [7.7, 1.409, 23.51], [2.232, 5.642, 17.837], [4.199, 1.408, 23.505], [2.45, 4.177, 21.747], [9.449, 1.455, 21.554], [5.95, 7.953, 23.133], [9.449, 7.953, 23.134], [1.236, 9.976, 16.288], [4.764, 5.658, 14.356], [0.868, 9.432, 18.232], [5.657, 8.184, 18.454], [6.038, 6.247, 11.679], [7.898, 0.751, 13.656], [2.037, 0.3, 13.377], [2.518, 8.949, 13.023], [8.389, 7.624, 17.486], [5.594, 0.218, 14.798], [9.921, 0.649, 15.755], [6.269, 2.358, 15.276], [7.372, 2.983, 13.486], [4.531, 4.268, 16.125], [1.977, 6.653, 11.575], [9.318, 6.447, 15.102], [0.667, 3.322, 13.941], [5.917, 0.34, 18.071]]}, "structure_after_r2SCAN": {"cell_angstrom": [10.5, 10.5, 29.0], "elements": "Si Si Si Si O Si O O O O O O O O Si O Si O O O O Si Si O Si O Si Si O Si O Si O O Si O O Si Si O Si O O O Si O Si O O O O O O O O Si O O O Si O O O O O O Si O O O Si O O O O Hf Hf Hf O O Hf O Hf O Hf O O Hf O O Hf Hf O O Hf Hf O O Hf Hf O O O O Hf O O Hf O Hf O O Hf O O O O O O O Hf O O O O Hf Hf O O O O O Hf Hf O O O O O O O O Hf Hf O Dy Mg O Mg O Mg O O Dy Dy O Dy O O O Mg O", "tags": "101101010100101010011001100100000010100100011100110111110010110101011110122222222111122111122121111111221112212121212212111211212211122212122222111111111111111111", "positions_angstrom": [[4.393, 1.191, 11.244], [0.029, 0.477, 6.428], [2.472, -0.05, 15.88], [1.454, 1.09, 10.12], [0.359, 4.674, 5.788], [9.913, 3.407, 11.04], [9.82, 3.483, 7.81], [8.951, 9.126, 14.77], [0.684, 6.24, 7.998], [7.45, 7.239, 10.933], [0.181, 1.954, 5.776], [3.672, 9.9, 8.08], [10.023, 7.513, 10.24], [10.15, 7.222, 5.799], [4.316, 3.94, 9.708], [7.643, 7.976, 5.877], [10.262, 6.196, 9.37], [6.54, 6.491, 7.675], [8.519, 3.264, 5.508], [4.92, 0.022, 10.238], [3.112, 8.599, 10.4], [5.299, 6.483, 8.687], [2.772, 0.63, 7.478], [3.688, 9.329, 15.975], [8.635, 8.264, 10.86], [7.267, 3.893, 7.73], [9.726, 9.904, 8.948], [1.874, 5.059, 11.321], [4.418, 3.445, 8.179], [9.18, 8.419, 6.304], [9.658, 9.838, 5.628], [4.358, 3.107, 6.608], [4.987, 6.878, 5.596], [2.139, 1.494, 8.706], [8.142, 9.564, 13.433], [1.559, 10.446, 6.636], [5.137, 1.142, 12.638], [0.732, 6.16, 6.368], [6.57, 6.749, 6.087], [5.267, 8.014, 9.227], [3.713, 6.039, 6.259], [9.44, 8.628, 7.923], [3.912, 6.239, 7.863], [4.714, 2.664, 10.59], [4.244, 9.253, 9.483], [0.41, 1.344, 13.899], [8.556, 4.02, 8.685], [9.779, 0.637, 7.872], [6.066, 6.099, 15.147], [2.023, 2.977, 17.523], [2.232, 6.563, 5.866], [0.482, 2.27, 10.642], [5.343, 5.288, 9.831], [5.864, 4.541, 12.753], [8.579, 3.261, 10.101], [2.949, 7.842, 11.866], [7.074, 5.351, 5.437], [8.817, 5.601, 9.008], [9.063, 8.993, 12.228], [9.993, 3.36, 6.199], [0.302, 4.878, 10.49], [6.716, 8.771, 13.53], [3.708, 4.437, 5.911], [0.578, 10.231, 9.861], [3.584, 1.677, 6.52], [1.918, 4.251, 12.675], [7.146, 3.866, 6.105], [2.868, 4.486, 10.162], [2.667, 0.985, 11.264], [8.478, 9.641, 9.918], [9.208, 4.939, 15.571], [5.812, 2.971, 5.875], [0.334, 2.631, 19.406], [0.334, 6.525, 23.192], [7.338, 6.525, 23.185], [3.837, -0.094, 21.714], [5.586, 2.571, 22.815], [7.337, -0.092, 21.716], [5.587, 4.041, 21.422], [9.089, 6.57, 21.229], [9.086, 2.57, 22.821], [9.076, 10.132, 17.647], [3.948, 9.446, 17.991], [6.7, 2.741, 17.966], [7.449, 7.563, 15.265], [5.588, 6.569, 21.229], [9.087, 4.041, 21.431], [3.554, 4.348, 17.747], [9.627, 2.186, 17.244], [2.341, 8.388, 18.399], [7.208, 9.265, 17.981], [7.337, 5.156, 21.712], [7.333, 3.718, 23.242], [9.111, 5.107, 17.24], [0.337, 5.158, 21.717], [6.319, 3.78, 16.328], [3.954, 2.793, 19.086], [7.419, 7.887, 19.524], [0.268, 3.886, 17.777], [2.148, 1.626, 19.103], [3.046, 0.802, 14.65], [8.007, 3.877, 15.134], [2.083, 1.322, 21.232], [2.086, 9.294, 21.431], [9.327, 1.194, 18.984], [0.509, 0.121, 19.437], [4.247, 6.943, 12.348], [0.335, -0.092, 21.718], [5.588, 1.318, 21.232], [5.767, 6.428, 19.176], [2.083, 6.572, 21.234], [2.612, 0.548, 17.416], [3.837, 5.157, 21.713], [3.739, 5.672, 19.506], [3.838, 6.523, 23.187], [6.612, 9.282, 16.047], [9.086, 9.293, 21.426], [3.838, 3.716, 23.24], [3.805, 0.208, 19.64], [5.588, 9.29, 21.425], [5.627, 1.58, 19.125], [7.393, 0.372, 19.547], [5.496, 5.123, 17.707], [0.336, 1.276, 23.192], [7.383, 5.276, 19.629], [8.873, 6.547, 18.914], [2.086, 2.57, 22.818], [0.131, 4.164, 15.479], [7.335, 8.967, 23.242], [0.334, 8.968, 23.243], [-0.019, 7.703, 18.833], [0.178, 5.26, 19.503], [1.727, 6.68, 19.136], [2.085, 7.82, 22.819], [3.837, 8.965, 23.241], [0.337, 3.718, 23.245], [9.454, 3.498, 12.538], [7.337, 1.275, 23.191], [1.904, 5.507, 17.53], [3.836, 1.274, 23.186], [2.087, 4.043, 21.428], [9.086, 1.321, 21.235], [5.587, 7.819, 22.815], [9.086, 7.819, 22.815], [0.95, 9.919, 15.963], [4.412, 5.348, 14.064], [0.494, 9.287, 17.88], [5.312, 8.081, 18.201], [6.037, 6.262, 11.718], [7.929, 0.673, 13.587], [1.838, 0.222, 13.198], [2.432, 8.913, 12.897], [8.006, 7.451, 17.208], [5.346, 0.087, 14.715], [9.637, 0.632, 15.463], [6.061, 2.175, 15.107], [7.114, 2.775, 13.289], [4.25, 4.039, 15.861], [1.876, 6.645, 11.431], [8.981, 6.298, 14.787], [0.595, 3.255, 13.799], [5.56, 0.236, 17.708]]}, "notes_on_the_results": {"known_limit": "Where our DFT code holds a lanthanide's 4f shell in the core, it uses pslibrary's PAW files with an added f projector. That projector was set by agreement with VASP, so a repeat in VASP isn't wholly independent. "}, "run_times": ["melt and quench of 2 cells with the learned potential PET-MAD, 64 runs (162 atoms): 2,444 to 7,464 s each on 4 vCPUs (AMD EPYC, Intel Xeon).", "r²SCAN relaxation in our DFT code, 128 runs (162 atoms): 111 to 1,557 s each on 16 vCPUs (AMD EPYC, Intel Xeon).", "HSE06 single point in our DFT code, 4 runs (162 atoms): 434 to 1,188 s each on 16 vCPUs (AMD EPYC, Intel Xeon)."]}